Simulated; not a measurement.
{"formula": "Ca2Ga3Ge", "space_group": "Cm", "property": "Bader charges", "method": {"name": "r²SCAN, with Bader's analysis of the density", "program": "our DFT code", "known_error": "In our tests on over 100 crystals, our DFT code's and VASP's mean charges of an element differed by 0.01 e in the median, and by about 0.3 e at most, in perchlorates, where our DFT code's match a calculation with all the electrons."}, "notes": ["Sites are numbered by element in the order of the structure's list, and are given only where an element's atoms differ by 0.05 e or more.", "A Bader charge is not an oxidation state: in a salt it's usually smaller, and in an alloy it also counts how the atoms share the space.", "Our own script averages the atoms' charges, and gives any maximum of the density on a bond between two like atoms of a non-metal or metalloid to those atoms.", "Electrons between the atoms, as in an electride, count as an atom's unless the density has a maximum there."], "structure": {"cell": {"a": 10.724, "b": 4.333, "c": 7.11, "beta": 129.65}, "sites": [["Ca", "2a", 0, 0, 0], ["Ca", "2a", 0.1207, 0, 0.6257], ["Ga", "2a", 0.3924, 0, 0.5906], ["Ga", "2a", 0.4053, 0, 0.2321], ["Ga", "2a", 0.7225, 0, 0.3999], ["Ge", "2a", 0.7197, 0, 0.02]], "relaxed_in": "r²SCAN", "starting_structure": "a calculated one from the Alexandria database"}, "values": {"mean_charges_e": {"Ca": 1.33, "Ga": -0.53, "Ge": -1.07}, "charges_of_unlike_sites_e": {"Ga1": -0.69, "Ga2": -0.42, "Ga3": -0.47}, "mean_basin_volumes_Å3": {"Ca": 14.4, "Ga": 23.5, "Ge": 27.7}}, "ground_state": {"method": "r²SCAN", "program": "our DFT code", "energy_above_hull_meV_per_atom": 76, "magnetic_order": "none"}, "notes_on_the_results": {"notes": ["The remaining notes are on the crystal's structure and ground state.", "Another structure of this formula, one from Alexandria in space group Pmm2, lies 73 meV per atom below the crystal."]}, "run_times": {"this_property": ["Our DFT code, r²SCAN single point with Bader charges (6 atoms, 720 k-points): 84 s on 4 vCPUs (Intel Xeon)."]}}